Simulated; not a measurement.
{"formula": "In3SeBr7", "space_group": "P3m1", "property": "electric field gradients and quadrupole couplings", "method": {"name": "r²SCAN+rVV10", "program": "dft", "known_error": "In our tests on 74 crystals, 83 quadrupole couplings of various elements lay typically 10% from the measured ones, and within 25% four times in five, though small ones can be far off."}, "notes": ["The gradients are for atoms at rest. Vzz is the tensor's principal value of largest size. A coupling is the size of eQVzz/h, for the isotope's tabulated quadrupole moment Q (Stone, IAEA, INDC(NDS)-0833, 2021). A site's number counts its element's sites in the structure's order.", "Spin–orbit coupling is left out, which can move the gradients at and beside In. In our tests it moved some heavy elements' by next to nothing, and Bi's in Bi₂Se₃ by over half.", "The remaining notes are on the crystal's structure and ground state.", "The gap of a halide in r²SCAN+rVV10 is typically 25 to 35% too narrow, by our tests."], "values": {"sites": {"In": {"Vzz_1e21_V_per_m2": -2.88, "asymmetry": 0.0, "isotope": "115In", "quadrupole_coupling_size_MHz": 53.8, "highest_NQR_line_MHz": 8.97}, "Se": {"Vzz_1e21_V_per_m2": -6.26, "asymmetry": 0.0}, "Br1": {"Vzz_1e21_V_per_m2": -7.62, "asymmetry": 0.0, "Vzz_axis": "along c", "isotope": "79Br", "quadrupole_coupling_size_MHz": 56.9, "highest_NQR_line_MHz": 28.4}, "Br2": {"Vzz_1e21_V_per_m2": -29.2, "asymmetry": 0.32, "Vzz_axis": "at 89° to its shortest bond (to In)", "isotope": "79Br", "quadrupole_coupling_size_MHz": 218, "highest_NQR_line_MHz": 111}, "Br3": {"Vzz_1e21_V_per_m2": -29.4, "asymmetry": 0.28, "Vzz_axis": "at 90° to its shortest bond (to In)", "isotope": "79Br", "quadrupole_coupling_size_MHz": 220, "highest_NQR_line_MHz": 111}}}, "structure": {"cell": {"a": 7.76, "c": 6.272}, "sites": [["In", "3d", 0.1585, 0.8415, 0], ["Se", "1a", 0, 0, 0.2465], ["Br", "1b", "1/3", "2/3", 0.746], ["Br", "3d", 0.4974, 0.5026, 0.2299], ["Br", "3d", 0.8348, 0.1652, 0.7393]], "relaxed_in": "r²SCAN+rVV10", "starting_structure": "a calculated one, made by putting other elements into a structure from the Materials Project or the Crystallography Open Database and relaxing it with the learned potential PET-OMat"}, "ground_state": {"method": "r²SCAN+rVV10", "program": "dft", "energy_above_hull_meV_per_atom": 14, "magnetic_order": "none"}, "notes_on_the_results": {"notes": ["By Löwdin's projections, Br1's p orbital along the axis of Vzz holds 1.81 electrons, and the two across it 1.72 each on average; Br2's p orbital along the axis of Vzz holds 1.94 electrons, and the two across it 1.68 each on average; Br3's p orbital along the axis of Vzz holds 1.94 electrons, and the two across it 1.69 each on average. These counts move charge from anions to cations, so they compare only between sites with like neighbours, and to about 0.03 electron. In our tests such counts followed large changes of a gradient, but not always those of about 10%."]}, "run_times": {"this_property": ["r²SCAN+rVV10 single point with electric field gradients (11 atoms, 150 k-points): 37 s on 4 vCPUs (Intel Xeon).", "r²SCAN+rVV10 single point (11 atoms, 150 k-points): 48 s on 4 vCPUs (Intel Xeon).", "Together these used 5.7 vCPU-minutes."]}}